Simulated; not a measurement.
{"formula": "Hf3ZrO8", "space_group": "P1", "property": "effective masses", "method": {"name": "r²SCAN without spin–orbit coupling or phonons, as the bare bands' conductivity masses, averaged over each edge's carriers at 300 K", "program": "The DFT code and BoltzTraP2 26.3.1", "known_error": "In our tests against HSE06 with spin–orbit coupling, r²SCAN's mean masses were 8% off for the electrons of 12 semiconductors and 13% off for the holes of nine, which were mostly too light."}, "notes": ["A carrier's mass is the harmonic mean over directions.", "The distance to the next band is the least at one k-point, among the states within 0.1 eV of the edge.", "Coordinates of k are in the reciprocal axes of the conventional cell.", "The remaining notes are on the crystal's structure and ground state.", "The gap in r²SCAN is typically 20 to 30% too narrow, by our tests."], "structure": {"cell": {"a": 5.041, "b": 5.069, "c": 5.256, "alpha": 90.09, "beta": 90.01, "gamma": 90.15}, "sites": [["Hf", "1a", 0, 0, 0], ["Hf", "1a", 0, 0.5007, 0.4353], ["Hf", "1a", 0.5346, 0.5004, 0.9356], ["Zr", "1a", 0.5329, 0.0008, 0.4989], ["O", "1a", 0.1954, 0.1417, 0.3358], ["O", "1a", 0.2008, 0.6429, 0.1035], ["O", "1a", 0.3369, 0.1406, 0.8374], ["O", "1a", 0.3373, 0.6371, 0.6027], ["O", "1a", 0.7301, 0.2514, 0.1981], ["O", "1a", 0.7312, 0.7498, 0.2353], ["O", "1a", 0.8069, 0.2504, 0.7001], ["O", "1a", 0.8076, 0.7491, 0.7367]], "relaxed_in": "r²SCAN", "starting_structure": "an ordered model of a disordered alloy, made by putting other elements into a structure from the Materials Project or the Crystallography Open Database and relaxing it with the learned potential PET-OMat"}, "values": {"electron_mass_mₑ": 2.6, "electron_masses_by_direction_mₑ": {"at 39° from b": 2.1, "at 41° from c": 2.2, "at 49° from the normal to the bc plane": 4.3}, "electron_density_of_states_mass_mₑ": 4.0, "effective_density_of_conduction_states_at_300_K_per_cm3": 2e+20, "conduction_bottom_at": "near k = (0.49, −0.36, 0.26)", "distance_to_the_next_conduction_band_eV": 0.1, "hole_mass_mₑ": 2.2, "hole_masses_by_direction_mₑ": {"at 4° from the normal to the ab plane": 1.2, "at 4° from b": 2.7, "at 3° from the normal to the bc plane": 7.2}, "hole_density_of_states_mass_mₑ": 2.7, "effective_density_of_valence_states_at_300_K_per_cm3": 1.1e+20, "valence_top_at": "Γ", "distance_to_the_next_valence_band_eV": 0.05}, "ground_state": {"method": "r²SCAN", "program": "dft", "energy_above_hull_meV_per_atom": 20, "magnetic_order": "none"}, "run_times": {"this_property": ["r²SCAN single point with band energies, 5 runs (12 atoms, 90 k-points): from 8 s (bands at 182 k-points) to 19 s (bands at 320 k-points) on 16 vCPUs (AMD EPYC), summing to 67 s.", "r²SCAN single point with band energies (12 atoms, 90 k-points, bands at 1 k-point): 10 s on 4 vCPUs (AMD EPYC).", "BoltzTraP2, band interpolation and Boltzmann transport (12 atoms, 7 bands, 700 irreducible k-points): 17 s on 4 vCPUs (AMD EPYC).", "Together these used 20 vCPU-minutes."]}}